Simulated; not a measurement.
{"formula": "VCoPd", "space_group": "C2/m", "property": "electric field gradients and quadrupole couplings", "method": {"name": "r²SCAN", "program": "our DFT code", "known_error": "In our tests on 74 crystals, none a known magnet or with a U, 83 quadrupole couplings lay typically 10% from the measured ones, but small ones can be far off, and in four salts with nearly degenerate d orbitals Fe's Mössbauer splittings were mostly 1.6 to 3 times too large."}, "notes": ["The gradients are for atoms at rest. Vzz is the tensor's principal value of largest size. A coupling is the size of eQVzz/h, for the isotope's tabulated quadrupole moment Q (Stone, IAEA, INDC(NDS)-0833, 2021).", "The gradient at Pd is what is left of large parts that cancel. In our repeats of gradients over 0.3 × 10²¹ V/m² that passed our other checks, our DFT code's and VASP's sizes differed by over a quarter at 3 of 36 sites of Pd and 12 of 55 of Pt.", "The gradients are those of the magnetic state, whose order, uneven filling of the orbitals or slight distortion can give a site a gradient or an asymmetry that the structure's symmetry forbids. Where it makes a site's atoms differ, the largest is given. An NQR line leaves out the hyperfine field of that order, which would split it.", "The remaining notes are on the crystal's structure and ground state.", "r²SCAN puts the magnetic metals Cr, Fe and Co too low in energy beside many of their compounds, so one that has been made can seem unstable, most of all where that element is among its competing phases.", "r²SCAN can give a metal moments that are too large, or that the real one lacks, and can choose the wrong order."], "caution": "Some of these results are doubtful; see the notes after them.", "structure": {"cell": {"a": 8.938, "b": 2.851, "c": 6.475, "beta": 110.31}, "sites": [["V", "4i", 0.0208, 0, 0.2396], ["Co", "4i", 0.3471, 0, 0.9603], ["Pd", "4i", 0.3337, 0, 0.3895]], "relaxed_in": "r²SCAN", "starting_structure": "a calculated one from the Alexandria database"}, "values": {"sites": {"V": {"Vzz_1e21_V_per_m2": 1.4, "asymmetry": 0.04, "Vzz_axis": "along a", "isotope": "51V", "quadrupole_coupling_size_MHz": 1.76, "highest_NQR_line_MHz": 0.377}, "Co": {"Vzz_1e21_V_per_m2": -1.02, "asymmetry": 0.65, "isotope": "59Co", "quadrupole_coupling_size_MHz": 10.4, "highest_NQR_line_MHz": 2.13}, "Pd": {"Vzz_1e21_V_per_m2": 1.57, "asymmetry": 0.71, "isotope": "105Pd", "quadrupole_coupling_size_MHz": 25.0, "highest_NQR_line_MHz": 6.95}}}, "ground_state": {"method": "r²SCAN", "program": "our DFT code", "energy_above_hull_meV_per_atom": 45, "magnetic_order": "antiferromagnetic"}, "notes_on_the_results": {"notes": ["By Löwdin's projections, V's d orbitals hold 3.92 electrons, and dxy + dx²−y² − (dxz + dyz)/2 − dz² is +0.08, with z along the axis of Vzz. These counts move charge from anions to cations, so they compare only between sites with like neighbours, and to about 0.03 electron. A positive imbalance makes Vzz more positive, but uneven p orbitals, which aren't counted, often outweigh it.", "At Co and Pd, a coarser mesh of k-points may change the gradient by up to a quarter, or by 0.04 × 10²¹ V/m² where it is small."]}, "run_times": {"this_property": ["Our DFT code, r²SCAN single point with electric field gradients, 2 runs (12 atoms, spin-polarised): 1.7 min (588 k-points) and 3.0 min (1,188 k-points) on 16 vCPUs (Intel Xeon).", "Our DFT code, r²SCAN single point (12 atoms, 600 k-points, spin-polarised): 4.0 min on 16 vCPUs (Intel Xeon).", "Together these used 2.3 vCPU-hours."]}}